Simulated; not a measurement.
{"material": "amorphous Si₇₈C₂₂ at 2.515 g/cm³", "nominal_atomic_percent": {"C": 22.0, "Si": 78.0}, "how_its_cells_were_made": "Learned potentials (NEPs) cooled 6 melts of about 100 atoms (starting temperature 3000 to 3300 K) at 6.6 to 29 K/ps, at the stated density. Of several coolings of each, the amorphous one of lowest energy was annealed by the learned potential PET-MAD. The amorphous ones were 5 from the NEP fitted to PBEsol. VASP, in r²SCAN+rVV10 without spin, then relaxed each glass's atoms at 0 K. Springs hindered gas molecules from forming while it was hot. The density is an input. So fast a quench leaves far more dangling bonds than a real film has, and the composition may really crystallise or unmix.", "remarks": ["Some of these results are doubtful; see the notes after them."], "cell": "Number 4 of 5. One cell's values scatter about the glass's.", "atoms_in_the_cell": {"C": 22, "Si": 78}, "structure": {"method": "A learned potential's quench, last relaxed in r²SCAN+rVV10 by our DFT code.", "cubic_cell_side_angstrom": 11.747, "positions_angstrom": {"C": [[2.76, 3.43, 10.72], [9.0, 4.86, 8.62], [4.79, 10.5, 9.96], [2.67, 0.55, 11.2], [5.57, 4.27, 0.58], [3.6, 2.28, 1.77], [5.42, 1.71, 10.91], [0.54, 5.5, 0.08], [11.6, 5.62, 6.9], [5.06, 4.46, 9.29], [0.49, 2.41, 0.61], [2.24, 6.03, 9.01], [6.85, 2.49, 7.9], [4.03, 6.24, 11.32], [4.0, 1.58, 8.46], [9.69, 1.96, 8.81], [7.36, 6.09, 10.51], [9.24, 3.34, 5.94], [1.01, 0.98, 9.06], [0.18, 4.0, 9.29], [11.12, 6.93, 9.7], [0.31, 2.26, 6.73]], "Si": [[7.25, 2.19, 3.03], [3.86, 2.15, 6.61], [7.68, 6.17, 8.61], [2.42, 10.64, 6.87], [2.99, 6.9, 5.29], [4.34, 2.91, 0.16], [4.96, 1.3, 2.82], [1.17, 11.59, 2.85], [7.22, 7.6, 11.68], [8.65, 3.19, 7.8], [9.27, 7.33, 1.02], [8.54, 8.01, 7.3], [6.94, 0.59, 7.71], [6.64, 9.65, 10.29], [2.85, 7.74, 8.44], [9.12, 2.38, 10.56], [11.32, 1.43, 3.59], [5.43, 2.59, 9.19], [2.95, 7.79, 11.49], [0.37, 9.79, 1.55], [5.64, 5.39, 7.73], [10.76, 5.42, 8.62], [10.62, 1.42, 0.36], [10.55, 6.13, 11.32], [0.97, 5.9, 1.95], [7.21, 3.57, 1.21], [2.61, 1.78, 9.72], [4.69, 11.54, 8.36], [2.0, 8.08, 1.83], [10.59, 8.49, 8.78], [7.58, 3.57, 4.88], [0.97, 8.87, 7.59], [5.91, 3.41, 6.5], [7.26, 11.04, 0.46], [5.24, 11.02, 1.63], [3.41, 5.0, 9.98], [2.63, 10.71, 4.54], [8.87, 6.73, 5.3], [10.54, 1.94, 5.68], [1.31, 4.81, 7.94], [5.7, 5.36, 10.81], [8.68, 10.64, 2.31], [1.13, 6.7, 10.41], [7.2, 1.57, 11.56], [0.46, 3.2, 2.33], [9.37, 9.61, 5.57], [10.32, 11.5, 6.56], [9.13, 0.17, 8.5], [7.43, 10.06, 4.18], [1.85, 3.33, 6.28], [8.81, 4.75, 10.55], [3.31, 8.63, 3.72], [10.67, 8.0, 4.53], [5.51, 9.07, 3.02], [7.36, 5.77, 3.81], [0.93, 3.81, 11.1], [8.82, 5.24, 2.06], [6.04, 7.01, 2.1], [2.36, 4.83, 4.49], [4.65, 7.39, 6.98], [4.46, 0.04, 11.26], [11.15, 10.89, 11.42], [2.07, 1.28, 1.07], [9.36, 10.08, 10.01], [6.27, 11.11, 5.87], [10.91, 4.97, 3.17], [3.18, 9.5, 9.98], [9.36, 1.11, 2.37], [10.23, 8.88, 2.43], [0.64, 7.17, 6.01], [2.81, 3.93, 2.45], [0.81, 0.49, 7.25], [10.32, 4.93, 5.61], [4.38, 5.55, 1.32], [11.52, 2.34, 8.6], [1.4, 11.27, 10.26], [4.37, 0.49, 4.96], [6.36, 9.13, 7.44]]}}, "density": {"method": "It's an input.", "g_per_cm3": 2.51}, "pressure": {"method": "The static pressure at that density, in r²SCAN+rVV10 by our DFT code.", "known_error": "It was within 1.5 GPa of VASP's in 19 films. It depends on the quench, and isn't a prediction of a deposited film's stress.", "gpa": -2.1}, "thermal_conductivity": {"method": "Calculated by the harmonic theory of Allen and Feldman, in r²SCAN+rVV10 without spin, by our plane-wave PAW DFT code. That relaxed the cell's atoms again at its volume, to 0.003 eV/Å, and found its force constants by perturbation theory, at 500 eV and the k-point (¼, ¼, ¼). They were interpolated to 4×4×4 wavevectors, with the long-ranged forces of the Born charges. A mode's diffusivity sums its couplings to the others by the heat flux, and we gave that sum's delta function a Gaussian's standard deviation of 1.3 meV, which is four spacings of the lower half of the modes. The modes have Bose–Einstein statistics, and the structure is frozen at every temperature. Anharmonicity, the long free paths of sound waves, any electrons' heat and a film's interfaces are left out.", "known_error": "It failed its check, and can read far too low. For 17 films of silicon nitride, silicon and carbon at room temperature, it gave a median 0.7 of the measured value, and 0.4 to 1.0 for eight in ten. It told them apart no better than one constant does. Hydrogenated silicon came out at a third of the measured value, and a bulk diamond-like carbon at under a tenth. Three carbon films read 0.8 to 1.5 at room temperature, and 0.4 to 0.9 at 100 K.", "cautions": ["Some of these results are doubtful; see the notes after them."], "at_300_k_w_per_m_k": 0.81, "along_x_y_and_z_at_300_k_w_per_m_k": [0.899, 0.809, 0.72], "by_temperature_w_per_m_k": {"100 K": 0.428, "150 K": 0.598, "200 K": 0.703, "250 K": 0.768, "300 K": 0.81, "400 K": 0.858, "500 K": 0.883, "600 K": 0.897}, "notes_on_the_results": {"cautions": ["In this cell, halving or doubling the Gaussian changes the value at 100 K by 18%."]}}, "dielectric_response": {"method": "Perturbation theory in r²SCAN+rVV10 by our DFT code, on a shifted 2×2×2 mesh, with the ions' part from the harmonic modes at Γ. One soft mode can dominate that part in a cell.", "known_error": "These weren't checked against measurements, and defect levels in a quenched cell's gap can inflate them. In 16 cells the electronic constant was a median 7% above that of a method in VASP, and the static one 11%.", "electronic_dielectric_constant": 18.4, "static_dielectric_constant": 22.3, "mean_born_charges_e": {"C": -3.4, "Si": 0.96}}, "notes_on_the_results": {"remarks": ["1 of the 6 melts ended with crystallites or stacked layers, and is left out."]}, "run_times": ["r²SCAN+rVV10 relaxation, perturbation theory with a field and Allen–Feldman sums in our DFT code (100 atoms): 737 s on 16 vCPUs (AMD EPYC)."]}